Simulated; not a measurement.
{"formula": "Pd6BP", "space_group": "R-3", "property": "Bader charges", "method": {"name": "r²SCAN, with Bader's analysis of the density", "program": "our DFT code", "known_error": "In our tests on over 100 crystals, our DFT code's and VASP's mean charges of an element differed by 0.01 e in the median, and by about 0.3 e at most, in perchlorates, where our DFT code's match a calculation with all the electrons."}, "notes": ["A Bader charge is not an oxidation state: in a salt it's usually smaller, and in an alloy it also counts how the atoms share the space.", "Our own script averages the atoms' charges, and gives any maximum of the density on a bond between two like atoms of a non-metal or metalloid to those atoms.", "Electrons between the atoms, as in an electride, count as an atom's unless the density has a maximum there."], "values": {"mean_charges_e": {"Pd": -0.09, "B": 0.3, "P": 0.23}, "mean_basin_volumes_Å3": {"Pd": 16.2, "B": 6.1, "P": 11.8}}, "structure": {"cell": {"a": 5.312, "c": 14.143}, "sites": [["Pd", "18f", 0.0122, 0.3691, 0.4141], ["B", "3a", 0, 0, 0], ["P", "3b", 0, 0, 0.5]], "relaxed_in": "r²SCAN", "starting_structure": "a calculated one from the Alexandria database"}, "ground_state": {"method": "r²SCAN", "program": "our DFT code", "energy_above_hull_meV_per_atom": 34, "magnetic_order": "none"}, "run_times": {"this_property": ["Our DFT code, r²SCAN single point with Bader charges (8 atoms, 800 k-points): 17 s on 4 vCPUs (AMD EPYC)."]}}